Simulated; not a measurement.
{"material": "amorphous SiO₂/largely crystalline HfO₂ with an oxide layer of 75% Rb and 25% Ga", "family": "dipole layers between amorphous silica and largely crystalline hafnia", "design": {"dopant": "Ga", "codopant": "Rb", "share": 75}, "added_cations_1e14_per_cm2": {"Ga": 1.81, "Rb": 5.44}, "method": "Learned potentials made this structure. NEP89 quenched the two films, and PET-MAD relaxed them, and then, with every mass set to 25 u, melted the middle of the stack at 5000 K, held it at 3200 K for 4.5 ps, cooled it to 1400 K in 9 ps and then to 100 K, and relaxed it. r²SCAN at 500 eV (PAW, Γ point, dipole correction) then relaxed it for up to 12 steps, towards 0.12 eV/Å. Atoms tagged 0 stayed where the potentials put them, and those tagged 2 moved as one body. The undoped stacks' and crystalline oxides' values were calculated beforehand in the DFT code, with the same PAW files. A threshold shift is the vacuum step of a blank, which is the same stack with a layer of HfO₂, less this stack's.", "check_against_measurements": "This method missed its check: for six elements, differences between mean shifts were 0.32 V off, where 0.25 was allowed and predicting no change gives 0.44. That supports a large change's direction, and not its size. The other quantities are unchecked. No measured shift was compared for Ga. No measured shift was compared for Rb.", "limits": "There is no silicon channel, gate metal or fixed charge, and the layer was put at the interface by hand. The potentials have no explicit long-range electrostatics. PET-MAD's energies favour large dipoles more than r²SCAN's do, so it probably exaggerates differences between layers. The slab's free faces can set its gap. The melt's height is fixed by an assumed volume for each oxide, which the added thickness mostly repeats.", "note": "This is one small glass. Its step scatters from glass to glass by 0.6 to 1.2 V, depending on the layer, so only the mean of many is a prediction. A state's shares are as the DFT code divides it among the atoms, and another division would give other shares.", "zero_of_the_shifts": "The blank only adds HfO₂ to HfO₂, which should shift nothing, yet its vacuum step lies 0.26 ± 0.05 V from that of the stack with no layer, for an unknown cause. So the zero of these shifts is unsure by about that much, and those from the blank were mostly more negative than the measured ones.", "threshold_shift_of_all_cells_V": {"mean": -1.394, "standard_error": 0.114, "cells": 125, "mean_from_the_stack_with_no_layer": -1.127}, "r2SCAN": {"vacuum_step_hafnia_less_silica_eV": 1.189, "slab_gap_eV": 2.973, "highest_filled_state_shares": {"O": 0.95, "Si": 0.0, "Hf": 0.05, "Rb": 0.0, "Ga": 0.0}, "lowest_empty_state_shares": {"O": 0.69, "Si": 0.26, "Hf": 0.0, "Rb": 0.05, "Ga": 0.0}, "threshold_shift_V": -2.54, "largest_force_left_eV_per_angstrom": 0.068, "dopants": {"Ga": {"effective_coordination_number": 4.41, "oxygen_bond_angstrom": 1.884, "share_of_its_oxygens_on_Si": 0.11, "share_of_its_oxygens_on_Hf": 0.89}, "Rb": {"effective_coordination_number": 4.97, "oxygen_bond_angstrom": 2.922, "share_of_its_oxygens_on_Si": 0.48, "share_of_its_oxygens_on_Hf": 0.57}}, "Si_O_Si_bridges": 46, "oxygens_on_one_Si": 4, "O_O_bonds": 0}, "structure_from_the_learned_potentials": {"cell_angstrom": [10.5, 10.5, 29.0], "elements": "O O O O Si O O Si O Si O Si O O O O O Si Si O O Si Si Si O Si O O O Si O O O Si Si O O O Si O Si O O Si O Si O O Si O O O O O Si O O O O O O Si O Si Si O O O Si O O Si O O Hf O O O O O Hf O Hf Hf O O O Hf Hf O Hf Hf O O Hf Hf O O O O O O O O O Hf O O Hf Hf O O O O O O O Hf O O O Hf Hf Hf O Hf Hf O O O Hf O O O Hf O O O Hf O Hf O Hf O Rb Rb O O O Rb Rb Ga O O O Ga Rb Rb", "tags": "11101010110011101010101001111111010100000111000000000001100111001111000111221212221211212222211111112212122121221211212111211122221221122111212211111111111111", "positions_angstrom": [[2.077, 3.669, 12.901], [7.703, 7.734, 10.01], [10.129, 3.11, 11.903], [5.884, 2.443, 5.559], [0.662, 2.924, 13.185], [0.564, 1.267, 5.474], [7.17, 6.97, 12.521], [8.22, 1.629, 8.359], [9.299, 5.975, 8.97], [2.945, 5.636, 10.376], [4.979, 0.571, 7.324], [3.121, 4.092, 7.742], [1.196, 9.539, 12.132], [0.249, 9.81, 9.66], [4.399, 4.15, 14.075], [8.508, 2.124, 5.319], [9.231, 8.704, 11.842], [9.2, 8.319, 5.936], [1.305, 8.762, 8.982], [8.0, 7.351, 5.33], [5.443, 0.81, 10.017], [5.835, 0.018, 8.577], [8.33, 7.371, 11.57], [1.862, 1.843, 8.836], [3.276, 1.653, 5.69], [4.063, 8.102, 8.986], [8.496, 2.216, 9.85], [3.51, 4.829, 9.109], [0.825, 7.499, 9.854], [3.693, 3.867, 12.713], [1.334, 5.248, 10.386], [3.702, 5.174, 11.718], [7.012, 6.582, 7.607], [10.467, 6.154, 10.121], [3.934, 6.487, 6.229], [2.866, 9.175, 9.241], [9.583, 1.3, 7.556], [5.411, 6.386, 5.534], [4.66, 1.943, 6.509], [0.157, 7.94, 5.287], [6.974, 6.236, 6.006], [9.612, 0.628, 11.547], [3.116, 1.808, 9.797], [9.843, 2.011, 10.772], [1.915, 0.639, 7.744], [9.534, 1.0, 5.952], [1.792, 3.168, 7.874], [2.84, 7.321, 5.369], [8.152, 7.243, 8.567], [7.395, 0.229, 8.171], [2.162, 9.77, 5.484], [4.149, 7.168, 7.67], [7.429, 4.682, 5.688], [3.195, 5.057, 6.454], [1.643, 8.293, 5.866], [3.47, 0.341, 12.003], [3.73, 7.086, 10.226], [9.048, 9.944, 5.685], [7.467, 2.858, 7.601], [9.53, 6.22, 11.44], [4.487, 2.694, 11.801], [2.138, 0.069, 12.977], [4.41, 3.12, 7.598], [1.981, 0.748, 6.099], [4.162, 1.358, 10.924], [0.586, 1.962, 9.778], [5.441, 8.974, 8.904], [1.202, 1.372, 13.257], [7.337, 3.072, 5.993], [9.196, 7.953, 7.539], [1.437, 8.235, 7.463], [10.334, 9.715, 11.268], [9.255, 8.674, 18.11], [0.584, 8.532, 20.006], [2.4, 0.468, 23.285], [0.647, 6.867, 23.709], [3.867, 7.861, 16.232], [2.403, 9.715, 21.701], [0.57, 1.597, 16.207], [5.901, 9.722, 21.698], [9.399, 0.47, 23.283], [5.9, 7.196, 21.898], [9.353, 10.049, 19.589], [5.9, 0.472, 23.282], [9.328, 6.151, 17.978], [9.332, 1.052, 18.189], [5.9, 1.946, 21.892], [2.379, 9.153, 16.305], [7.651, 8.309, 22.181], [7.651, 4.427, 23.654], [5.9, 5.722, 23.286], [0.652, 3.055, 22.183], [4.151, 4.426, 23.658], [2.639, 9.94, 14.362], [7.666, 7.309, 18.549], [0.835, 1.886, 18.192], [7.691, 5.81, 19.892], [4.162, 5.805, 19.673], [2.311, 5.939, 17.933], [2.682, 2.962, 18.151], [0.65, 4.425, 23.654], [9.401, 7.19, 21.888], [5.755, 3.373, 18.057], [7.653, 6.869, 23.708], [5.701, 0.898, 17.968], [7.651, 3.059, 22.18], [2.4, 7.188, 21.895], [5.977, 8.578, 18.094], [4.149, 8.307, 22.185], [9.508, 4.642, 19.466], [7.65, 9.677, 23.656], [0.649, 9.674, 23.652], [7.768, 3.292, 19.796], [2.4, 1.938, 21.894], [2.309, 0.262, 17.63], [4.204, 8.534, 20.01], [4.148, 6.868, 23.713], [5.917, 4.732, 19.547], [9.401, 1.941, 21.894], [0.736, 0.542, 19.752], [4.221, 3.371, 20.138], [2.407, 4.623, 19.497], [4.15, 3.058, 22.183], [4.253, 7.278, 18.225], [0.648, 5.804, 19.802], [2.399, 9.89, 19.605], [2.4, 5.718, 23.287], [5.9, 4.474, 21.7], [4.15, 1.618, 23.709], [4.152, 9.676, 23.658], [7.437, 1.986, 18.206], [7.649, 1.619, 23.707], [9.398, 9.718, 21.698], [2.436, 8.383, 18.28], [5.81, 9.958, 19.554], [9.401, 4.468, 21.697], [0.65, 1.616, 23.712], [0.675, 3.275, 19.99], [0.58, 7.276, 18.33], [7.627, 8.564, 20.113], [9.4, 5.721, 23.281], [7.518, 0.543, 19.758], [0.651, 8.304, 22.18], [2.402, 4.467, 21.702], [9.228, 9.988, 15.639], [6.51, 4.508, 10.264], [10.098, 3.613, 17.72], [7.969, 2.445, 16.258], [6.033, 6.104, 17.929], [4.693, 7.675, 13.275], [6.671, 4.816, 15.466], [9.732, 2.822, 16.02], [10.386, 3.569, 14.427], [0.81, 8.028, 16.302], [4.031, 0.604, 19.797], [4.335, 2.138, 18.736], [3.777, 1.929, 15.646], [1.905, 5.481, 15.346]]}, "structure_after_r2SCAN": {"cell_angstrom": [10.5, 10.5, 29.0], "elements": "O O O O Si O O Si O Si O Si O O O O O Si Si O O Si Si Si O Si O O O Si O O O Si Si O O O Si O Si O O Si O Si O O Si O O O O O Si O O O O O O Si O Si Si O O O Si O O Si O O Hf O O O O O Hf O Hf Hf O O O Hf Hf O Hf Hf O O Hf Hf O O O O O O O O O Hf O O Hf Hf O O O O O O O Hf O O O Hf Hf Hf O Hf Hf O O O Hf O O O Hf O O O Hf O Hf O Hf O Rb Rb O O O Rb Rb Ga O O O Ga Rb Rb", "tags": "11101010110011101010101001111111010100000111000000000001100111001111000111221212221211212222211111112212122121221211212111211122221221122111212211111111111111", "positions_angstrom": [[2.253, 3.537, 12.865], [7.77, 7.769, 10.016], [10.212, 3.069, 11.886], [5.884, 2.443, 5.559], [0.804, 2.859, 13.147], [0.564, 1.267, 5.474], [7.284, 6.918, 12.534], [8.22, 1.629, 8.359], [9.333, 5.987, 8.944], [2.977, 5.635, 10.372], [4.979, 0.571, 7.324], [3.121, 4.092, 7.742], [1.294, 9.492, 12.098], [0.277, 9.788, 9.662], [4.674, 4.135, 13.939], [8.508, 2.124, 5.319], [9.33, 8.655, 11.856], [9.2, 8.319, 5.936], [1.337, 8.752, 8.987], [8.0, 7.351, 5.33], [5.473, 0.806, 9.992], [5.835, 0.018, 8.577], [8.399, 7.36, 11.552], [1.862, 1.843, 8.836], [3.276, 1.653, 5.69], [4.086, 8.095, 8.99], [8.525, 2.172, 9.865], [3.492, 4.853, 9.082], [0.867, 7.477, 9.839], [3.838, 3.848, 12.649], [1.36, 5.233, 10.395], [3.733, 5.178, 11.707], [7.012, 6.582, 7.607], [10.503, 6.132, 10.09], [3.934, 6.487, 6.229], [2.894, 9.181, 9.219], [9.583, 1.3, 7.556], [5.411, 6.386, 5.534], [4.66, 1.943, 6.509], [0.157, 7.94, 5.287], [6.974, 6.236, 6.006], [9.651, 0.582, 11.557], [3.133, 1.825, 9.775], [9.877, 1.959, 10.775], [1.915, 0.639, 7.744], [9.534, 1.0, 5.952], [1.792, 3.168, 7.874], [2.84, 7.321, 5.369], [8.152, 7.243, 8.567], [7.395, 0.229, 8.171], [2.162, 9.77, 5.484], [4.149, 7.168, 7.67], [7.429, 4.682, 5.688], [3.195, 5.057, 6.454], [1.643, 8.293, 5.866], [3.538, 0.363, 11.946], [3.731, 7.095, 10.224], [9.048, 9.944, 5.685], [7.467, 2.858, 7.601], [9.565, 6.181, 11.411], [4.622, 2.705, 11.713], [2.254, 0.018, 12.945], [4.41, 3.12, 7.598], [1.981, 0.748, 6.099], [4.211, 1.38, 10.874], [0.596, 1.914, 9.766], [5.463, 8.966, 8.887], [1.255, 1.285, 13.194], [7.337, 3.072, 5.993], [9.196, 7.953, 7.539], [1.437, 8.235, 7.463], [10.407, 9.685, 11.281], [9.949, 8.562, 18.032], [1.261, 8.443, 19.929], [3.094, 0.355, 23.205], [1.341, 6.753, 23.629], [4.514, 7.832, 16.132], [3.097, 9.602, 21.62], [1.296, 1.812, 16.085], [6.594, 9.609, 21.617], [10.093, 0.356, 23.203], [6.594, 7.082, 21.818], [10.048, 9.931, 19.516], [6.594, 0.359, 23.201], [10.011, 6.048, 17.916], [10.036, 0.892, 18.048], [6.594, 1.832, 21.811], [2.965, 9.022, 16.252], [8.345, 8.196, 22.101], [8.344, 4.313, 23.574], [6.593, 5.608, 23.206], [1.345, 2.941, 22.103], [4.845, 4.312, 23.577], [2.833, 9.876, 14.284], [8.343, 7.214, 18.473], [1.466, 1.827, 18.147], [8.365, 5.725, 19.821], [4.849, 5.719, 19.61], [3.026, 5.833, 17.858], [3.361, 2.857, 18.071], [1.344, 4.311, 23.574], [10.094, 7.077, 21.808], [6.464, 3.285, 17.997], [8.347, 6.756, 23.628], [6.383, 0.81, 17.921], [8.345, 2.945, 22.1], [3.094, 7.074, 21.815], [6.663, 8.488, 18.007], [4.843, 8.194, 22.105], [10.155, 4.566, 19.432], [8.344, 9.563, 23.576], [1.342, 9.561, 23.571], [8.433, 3.192, 19.762], [3.094, 1.824, 21.813], [2.831, 0.166, 17.517], [4.885, 8.434, 19.913], [4.842, 6.754, 23.633], [6.601, 4.639, 19.496], [10.095, 1.827, 21.813], [1.402, 0.469, 19.703], [4.91, 3.269, 20.048], [3.11, 4.522, 19.435], [4.843, 2.945, 22.102], [4.915, 7.187, 18.167], [1.343, 5.7, 19.722], [3.053, 9.811, 19.539], [3.093, 5.605, 23.206], [6.593, 4.36, 21.619], [4.843, 1.504, 23.629], [4.845, 9.562, 23.578], [8.129, 1.879, 18.174], [8.343, 1.506, 23.626], [10.091, 9.605, 21.618], [3.096, 8.298, 18.203], [6.488, 9.852, 19.479], [10.095, 4.354, 21.617], [1.344, 1.502, 23.632], [1.365, 3.179, 19.873], [1.247, 7.17, 18.289], [8.319, 8.465, 20.024], [10.094, 5.607, 23.2], [8.218, 0.435, 19.663], [1.345, 8.19, 22.1], [3.096, 4.353, 21.622], [9.888, 9.886, 15.609], [7.287, 4.169, 11.965], [10.545, 3.477, 17.715], [8.509, 2.219, 16.163], [6.697, 6.011, 17.862], [4.828, 7.513, 13.349], [7.004, 4.577, 15.608], [10.232, 2.726, 16.013], [10.529, 3.552, 14.349], [1.45, 7.844, 16.238], [4.685, 0.499, 19.691], [5.025, 2.04, 18.649], [4.098, 1.856, 15.543], [2.18, 5.219, 15.436]]}, "run_times": ["melt and quench of 2 cells with the learned potential PET-MAD, 64 runs (158 atoms): 2,617 to 5,335 s each on 4 vCPUs (AMD EPYC, Intel Xeon).", "r²SCAN relaxation, 125 runs (158 atoms): 124 to 1,173 s each on 16 vCPUs (AMD EPYC, Intel Xeon).", "HSE06 single point, 4 runs (158 atoms): 615 to 832 s each on 16 vCPUs (Intel Xeon)."]}